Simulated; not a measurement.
{"formula": "BiCuMo2O8", "space_group": "P1", "property": "band gap under pressure", "method": {"name": "r²SCAN, from cells of slightly less and more volume with the shape and atoms relaxed, at 0 K", "program": "dft", "known_error": "In our tests of r²SCAN on nine mostly stiff crystals without moments, the gap's dE/d ln V was on average 1.0 eV from the measured one and its dE/dP 7 meV per GPa, though a soft crystal's error per GPa can be many times that."}, "notes": ["The slopes leave out spin–orbit coupling, which can change them.", "The remaining notes are on the crystal's structure and ground state.", "r²SCAN binds monovalent Cu in oxides too weakly against divalent Cu and the metal, by about 0.1 eV for each Cu atom in our test against measurement. So it makes Cu₂O unstable against CuO and Cu, though the real one is stable.", "r²SCAN puts Cu's and Ag's filled d levels too high, so such a compound's gap is typically 0.8 to 1.5 eV too narrow, and can close."], "structure": {"cell": {"a": 4.985, "b": 6.056, "c": 6.143, "alpha": 110.06, "beta": 92.56, "gamma": 112.6}, "sites": [["Bi", "1a", 0, 0, 0], ["Cu", "1a", 0.4731, 0.9831, 0.4766], ["Mo", "1a", 0.2372, 0.4673, 0.6696], ["Mo", "1a", 0.7626, 0.5329, 0.3332], ["O", "1a", -0.0066, 0.2525, 0.7798], ["O", "1a", 0.0201, 0.753, 0.2311], ["O", "1a", 0.0374, 0.6939, 0.6668], ["O", "1a", 0.4496, 0.2918, 0.5222], ["O", "1a", 0.4982, 0.7246, 0.9261], ["O", "1a", 0.5091, 0.2792, 0.0737], ["O", "1a", 0.5495, 0.7091, 0.4764], ["O", "1a", 0.961, 0.3069, 0.3402]], "relaxed_in": "r²SCAN", "starting_structure": "a calculated one from the Alexandria database"}, "values": {"gap_slope_with_pressure_meV_per_GPa": -34.0, "gap_slope_with_log_volume_eV": 2.57, "least_direct_gap_slope_with_log_volume_eV": 1.57, "hydrostatic_bulk_modulus_GPa": 75.4}, "ground_state": {"method": "r²SCAN", "program": "dft", "energy_above_hull_meV_per_atom": 14, "band_gap_eV": 0.98, "band_gap_with_spin_orbit_eV": 0.88, "magnetic_order": "none"}, "notes_on_the_results": {"notes": ["With 2% less and more volume (steps of 0.02 in ln V), and the shape and atoms relaxed, the pressure changes by +1.55 and −1.47 GPa, which is a bulk modulus of 75.4 GPa. Each 1% of volume changes a by 0.29%, b by 0.00% and c by 0.61%, and the angles too.", "The r²SCAN gap changes by −52 meV when squeezed and by +51 meV when stretched, so dE/d ln V is 2.57 eV and dE/dP is −34.0 meV per GPa.", "The least direct gap changes by −31 meV when squeezed and by +32 meV when stretched, so its dE/d ln V is 1.57 eV and its dE/dP is −20.9 meV per GPa."]}, "run_times": {"this_property": ["r²SCAN relaxation in a fixed cell, 11 runs (12 atoms, 252 k-points): from 17 s (1 step) to 59 s (8 steps) on 16 vCPUs (AMD EPYC), summing to 8.4 min.", "r²SCAN single point with band energies, 3 runs (12 atoms): from 11 s (64 k-points, bands at 110 k-points) to 18 s (160 k-points, bands at 110 k-points) on 16 vCPUs (AMD EPYC), summing to 45 s.", "Together these used 2.4 vCPU-hours."]}}